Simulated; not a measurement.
{"formula": "Ca2MnRh4Ge3", "space_group": "P-4m2", "property": "relaxed structure and formation energy", "method": {"name": "r²SCAN", "program": "dft", "known_error": "On magnetic metals in our tests, it missed measured formation enthalpies by 0.08 eV per atom and volumes by 2% on average. Its competing phases and elements may have used any of our builds. Put on one zero, their energies agreed within 0.13 meV per atom in nine of ten, but about one magnetic run in fifty ended in another state."}, "notes": ["A learned potential took the relaxation's first steps, and DFT finished it. No distortion of lower symmetry was looked for, except any that an order of spins or orbitals brings, so the crystal may be unstable against one.", "The hull is built from a list of measured and predicted phases of these elements, in the same method. Most of those were relaxed by a learned potential and then loosely by DFT, which in a few left the potential's cell as it was.", "In our tests the cohesive energies of 22 transition metals missed by 0.4 eV per atom on average, and a compound carries its elements' errors in proportion.", "The states at the Fermi level are averaged over about 0.1 eV.", "A label such as Rh1 counts that element's sites, in the structure's order.", "The formation energy is relative to fcc Ca, antiferromagnetic δ-Mn (lower in r²SCAN than its usual form), fcc Rh and diamond Ge.", "Our list of phases has no other structure of this formula, so none was compared.", "r²SCAN can give a metal moments that are too large, or that the real one lacks, and can choose the wrong order."], "structure": {"cell": {"a": 4.166, "c": 10.242}, "sites": [["Ca", "2g", 0, 0.5, 0.253], ["Mn", "1a", 0, 0, 0], ["Rh", "1c", 0.5, 0.5, 0.5], ["Rh", "1d", 0, 0, 0.5], ["Rh", "2g", 0, 0.5, 0.8661], ["Ge", "1b", 0.5, 0.5, 0], ["Ge", "2g", 0, 0.5, 0.6266]], "relaxed_in": "r²SCAN", "before_relaxation": {"source": "a calculated one from the Alexandria database", "space_group": "P-4m2", "cell": {"a": 4.143, "c": 10.562}, "sites": [["Ca", "2g", 0, 0.5, 0.2526], ["Mn", "1a", 0, 0, 0], ["Rh", "1c", 0.5, 0.5, 0.5], ["Rh", "1d", 0, 0, 0.5], ["Rh", "2g", 0, 0.5, 0.8615], ["Ge", "1b", 0.5, 0.5, 0], ["Ge", "2g", 0, 0.5, 0.6274]]}}, "values": {"formation_energy_eV_per_atom": -0.764, "energy_above_hull_meV_per_atom": 4, "cohesive_energy_eV_per_atom": 4.84, "band_gap_eV": 0.0, "states_at_fermi_level_per_eV_per_atom": 0.38, "unenhanced_sommerfeld_coefficient_mJ_per_K2_per_mol_of_atoms": 0.89, "density_g_per_cm3": 7.14, "volume_Å3_per_atom": 17.78, "magnetic_order": "antiferromagnetic", "kind_of_order_is_decided_in_this_method": true, "net_moment_μB_per_formula_unit": 0.0, "dimensions_of_bonding": 3, "is_polar": false, "nearest_neighbours_Å": {"Rh–Ge": 2.45, "Mn–Rh": 2.49, "Ca–Rh": 3.19}, "neighbours": {"Ca": "8 Rh (4 at 3.19 and 4 at 3.28 Å), 6 Ge (4 at 3.19 and 2 at 3.32 Å) and 2 Mn at 3.32 Å [1 more Ge at 3.83 Å]", "Mn": "4 Rh at 2.49 Å, 4 Ge at 2.95 Å and 4 Ca at 3.32 Å [distorted cuboctahedron]", "Rh1 and Rh2": "4 Ge at 2.45 Å, 4 Rh at 2.95 Å and 4 Ca at 3.28 Å", "Rh3": "3 Ge (1 at 2.45 and 2 at 2.49 Å), 2 Mn at 2.49 Å and 4 Ca at 3.19 Å", "Ge1": "4 Rh at 2.49 Å, 4 Mn at 2.95 Å and 4 Ca at 3.32 Å [distorted cuboctahedron]", "Ge2": "5 Rh at 2.45 Å and 4 Ca at 3.19 Å [1 more Ca at 3.83 Å]"}, "shortest_distances_of_other_pairs_Å": {"Ge–Ge": 3.93}, "lowest_mixture_of_other_formulas": [{"formula": "CaRh2Ge2", "space_group": "I4/mmm", "share_of_atoms": 0.545, "formation_energy_eV_per_atom": -0.867, "structure_is_from": "the Materials Project"}, {"formula": "Ca4Rh4Ge3", "space_group": "C2/c", "share_of_atoms": 0.25, "formation_energy_eV_per_atom": -0.786, "structure_is_by_analogy": true}, {"formula": "Mn4Rh5Ge", "space_group": "R-3m", "share_of_atoms": 0.136, "formation_energy_eV_per_atom": -0.527, "structure_is_from": "our own calculations"}, {"formula": "Mn2Rh", "space_group": "Cmcm", "share_of_atoms": 0.068, "formation_energy_eV_per_atom": -0.39, "structure_is_from": "Alexandria"}], "energy_above_that_mixture_meV_per_atom": 4}, "run_times": {"relaxation_and_ground_state": ["The learned potential PET-OMat, first guess at the structure, which DFT may not use (10 atoms): 7 s on 4 vCPUs (AMD EPYC).", "r²SCAN single point, 4 runs (10 atoms, spin-polarised): from 15 s (64 k-points) to 58 s (486 k-points) on 4 vCPUs (AMD EPYC), summing to 2.1 min.", "r²SCAN single point, 7 runs (spin-polarised): from 18 s (20 atoms, 128 k-points, light settings) to 48 s (20 atoms, 294 k-points) on 16 vCPUs (AMD EPYC), summing to 3.4 min.", "r²SCAN relaxation, 3 runs (spin-polarised, 5 steps): from 22 s (10 atoms, 256 k-points) to 50 s (20 atoms, 128 k-points) on 16 vCPUs (AMD EPYC), summing to 1.7 min.", "r²SCAN single point with band energies (20 atoms, 294 k-points, bands at 72 k-points, spin-polarised): 70 s on 16 vCPUs (AMD EPYC).", "Together these used 1.8 vCPU-hours."]}}